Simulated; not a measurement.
{"formula": "C6H16Cu2N2O12", "space_group": "P-1", "property": "electric field gradients and quadrupole couplings", "method": {"name": "r²SCAN+rVV10", "program": "dft", "known_error": "In our tests on 74 crystals, none a known magnet or with a U, 83 quadrupole couplings lay typically 10% from the measured ones, but small ones can be far off, and in four salts with nearly degenerate d orbitals Fe's Mössbauer splittings were mostly 1.6 to 3 times too large."}, "notes": ["The gradients are for atoms at rest. Vzz is the tensor's principal value of largest size. A coupling is the size of eQVzz/h, for the isotope's tabulated quadrupole moment Q (Stone, IAEA, INDC(NDS)-0833, 2021). A site's number counts its element's sites in the structure's order.", "The gradients are those of the magnetic state, whose order, uneven filling of the orbitals or slight distortion can give a site a gradient or an asymmetry that the structure's symmetry forbids. Where it makes a site's atoms differ, the largest is given. An NQR line leaves out the hyperfine field of that order, which would split it.", "Our tests had no ²H, and no ¹⁴N in a molecule. Where water or a CH₃, NH₃ or NH₄ group turns, a measured coupling is an average, and can be far smaller.", "The remaining notes are on the crystal's structure and ground state.", "r²SCAN binds monovalent Cu in oxides too weakly against divalent Cu and the metal, by about 0.1 eV for each Cu atom in our test against measurement. So it makes Cu₂O unstable against CuO and Cu, though the real one is stable.", "Without a U, the gap in r²SCAN+rVV10 of a compound with moments on an open d shell can be several times too narrow.", "r²SCAN+rVV10 can choose the wrong magnetic order, or give one to a crystal that really has none."], "caution": "Some of these results are doubtful; see the notes after them.", "values": {"sites": {"N": {"Vzz_1e21_V_per_m2": 4.69, "asymmetry": 0.19, "isotope": "14N", "quadrupole_coupling_size_MHz": 2.32, "highest_NQR_line_MHz": 1.85}, "H1": {"Vzz_1e21_V_per_m2": 2.67, "asymmetry": 0.06, "isotope": "2H", "quadrupole_coupling_size_MHz": 0.185, "highest_NQR_line_MHz": 0.141}, "H2": {"Vzz_1e21_V_per_m2": 2.65, "asymmetry": 0.06, "isotope": "2H", "quadrupole_coupling_size_MHz": 0.183, "highest_NQR_line_MHz": 0.14}, "H3": {"Vzz_1e21_V_per_m2": 3.12, "asymmetry": 0.15, "isotope": "2H", "quadrupole_coupling_size_MHz": 0.216, "highest_NQR_line_MHz": 0.17}, "H4": {"Vzz_1e21_V_per_m2": 3.57, "asymmetry": 0.13, "isotope": "2H", "quadrupole_coupling_size_MHz": 0.247, "highest_NQR_line_MHz": 0.193}, "H5": {"Vzz_1e21_V_per_m2": 3.45, "asymmetry": 0.1, "isotope": "2H", "quadrupole_coupling_size_MHz": 0.238, "highest_NQR_line_MHz": 0.184}, "H6": {"Vzz_1e21_V_per_m2": 3.54, "asymmetry": 0.13, "isotope": "2H", "quadrupole_coupling_size_MHz": 0.245, "highest_NQR_line_MHz": 0.191}, "H7": {"Vzz_1e21_V_per_m2": 2.96, "asymmetry": 0.11, "isotope": "2H", "quadrupole_coupling_size_MHz": 0.205, "highest_NQR_line_MHz": 0.159}, "H8": {"Vzz_1e21_V_per_m2": 3.1, "asymmetry": 0.15, "isotope": "2H", "quadrupole_coupling_size_MHz": 0.214, "highest_NQR_line_MHz": 0.169}, "Cu": {"Vzz_1e21_V_per_m2": -13.1, "asymmetry": 0.18, "Vzz_axis": "at 85° to its shortest bond (to N)", "isotope": "63Cu", "quadrupole_coupling_size_MHz": 69.7, "highest_NQR_line_MHz": 35.1}, "C1": {"Vzz_1e21_V_per_m2": 2.72, "asymmetry": 0.73}, "C2": {"Vzz_1e21_V_per_m2": 2.4, "asymmetry": 0.35}, "C3": {"Vzz_1e21_V_per_m2": 4.08, "asymmetry": 0.47}, "O1": {"Vzz_1e21_V_per_m2": 10.8, "asymmetry": 0.39, "isotope": "17O", "quadrupole_coupling_size_MHz": 6.69, "highest_NQR_line_MHz": 1.95}, "O2": {"Vzz_1e21_V_per_m2": -12.6, "asymmetry": 0.51, "isotope": "17O", "quadrupole_coupling_size_MHz": 7.83, "highest_NQR_line_MHz": 2.24}, "O3": {"Vzz_1e21_V_per_m2": 10.1, "asymmetry": 0.7, "isotope": "17O", "quadrupole_coupling_size_MHz": 6.27, "highest_NQR_line_MHz": 1.74}, "O4": {"Vzz_1e21_V_per_m2": -14.1, "asymmetry": 0.52, "isotope": "17O", "quadrupole_coupling_size_MHz": 8.73, "highest_NQR_line_MHz": 2.5}, "O5": {"Vzz_1e21_V_per_m2": -14.1, "asymmetry": 0.75, "isotope": "17O", "quadrupole_coupling_size_MHz": 8.71, "highest_NQR_line_MHz": 2.4}, "O6": {"Vzz_1e21_V_per_m2": -11.6, "asymmetry": 0.9, "isotope": "17O", "quadrupole_coupling_size_MHz": 7.16, "highest_NQR_line_MHz": 1.93}}}, "structure": {"cell": {"a": 6.68, "b": 7.195, "c": 7.797, "alpha": 74.03, "beta": 89.75, "gamma": 67.2}, "sites": [["N", "2i", 0.0608, 0.3856, 0.328], ["H", "2i", 0.1057, 0.7483, 0.7975], ["H", "2i", 0.1398, 0.0688, 0.3381], ["H", "2i", 0.2968, 0.8707, 0.0783], ["H", "2i", 0.322, 0.1081, 0.7881], ["H", "2i", 0.3364, 0.7052, 0.5383], ["H", "2i", 0.4336, 0.1564, 0.6096], ["H", "2i", 0.412, 0.845, 0.6301], ["H", "2i", 0.5111, 0.674, 0.0662], ["Cu", "2i", 0.2353, 0.5363, 0.2348], ["C", "2i", 0.0224, 0.5835, 0.5272], ["C", "2i", 0.0596, 0.2297, 0.2465], ["C", "2i", 0.1834, 0.2476, 0.083], ["O", "2i", 0.1333, 0.6734, 0.4306], ["O", "2i", 0.1945, 0.1334, 0.9859], ["O", "2i", 0.268, 0.3845, 0.0506], ["O", "2i", 0.3814, 0.7173, 0.1308], ["O", "2i", 0.3905, 0.0525, 0.6919], ["O", "2i", 0.4633, 0.72, 0.5853]], "relaxed_in": "r²SCAN+rVV10", "starting_structure": "a measured one from the Crystallography Open Database"}, "ground_state": {"method": "r²SCAN+rVV10", "program": "dft", "energy_above_hull_meV_per_atom": 108, "magnetic_order": "antiferromagnetic"}, "notes_on_the_results": {"notes": ["By Löwdin's projections, Cu's d orbitals hold 9.29 electrons, and dxy + dx²−y² − (dxz + dyz)/2 − dz² is −0.60, with z along the axis of Vzz. These counts move charge from anions to cations, so they compare only between sites with like neighbours, and to about 0.03 electron. A positive imbalance makes Vzz more positive, but uneven p orbitals, which aren't counted, often outweigh it.", "Where the asymmetry is near 1, Vzz's sign and axis say little.", "The remaining notes are on the crystal's structure and ground state.", "Its volume ends 6% smaller than in the measured structure from which it began. The calculation leaves out thermal and zero-point expansion."]}, "run_times": {"this_property": ["r²SCAN+rVV10 single point with electric field gradients (38 atoms, 120 k-points, spin-polarised): 2.6 min on 16 vCPUs (Intel Xeon).", "r²SCAN+rVV10 single point (38 atoms, 120 k-points, spin-polarised): 4.4 min on 16 vCPUs (Intel Xeon).", "Together these used 1.9 vCPU-hours."]}}